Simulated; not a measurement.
{"case": "Sc in place of Ga or In at the interface of In₀.₂₅Ga₀.₇₅N on GaN(0001)", "method": "The results below are calculated by density functional theory, and not measured. Each follows the name of its functional. The learned potential PET-MAD relaxed 98 starting structures. From its lowest and displacements of the best, r²SCAN in our DFT code (PAW, 500 eV, Gaussian smearing of 0.1 eV) relaxed 21 to 0.02 eV/Å on a shifted 4×4 k-mesh, and gave the listed sites' values on 10×10. The cell keeps the clean superlattice's size. HSE06, also in our DFT code, ran on the whole cell at r²SCAN's structures. Its value is its difference from r²SCAN on 4×4, added to r²SCAN's. Taking that on 3×3 instead moves the energies and shifts that are given by up to 0.01 eV. Band edges are the bulk crystal's in the same functional, placed in the cell by the potential at its atoms. For the lower density, only each region's lowest site, and any undistorted rival of a distorted one, were relaxed again by r²SCAN in a wider cell, with spin where they had it and values on 5×5. The meshes leave a change of under about 0.03 eV between the densities unresolved. A site has spin only where a moment is given. Nothing has spin–orbit coupling.", "check_against_measurements": "Eight partition energies, of B, P and As between Si or Ge and SiGe and of Be and Zn at junctions on GaAs and InP, were compared with values worked out from measured concentrations, after scaling to the measured alloy where that differed. r²SCAN had the preferred side right in all eight and missed them by 0.05 eV (root mean square), and HSE06 by 0.07 eV, against 0.12 eV for guessing no preference. Arsenic was tested only against Ge, and the values on Si are means over two ordered alloys, of which that with 25% Ge gave P no preference. No measurement tested the segregation energies to the interface itself, the shifts, the offsets, any interstitial, any other dopant or host, or any other sort of junction.", "numerical_checks": "In 13 cases at such junctions, r²SCAN single points in VASP came within 0.02 eV of our DFT code's for one segregation energy each and any shift, and a finer k-mesh moved those by up to 0.02 eV. A longer search found no lower site for that energy. In eight more, with Li, Na, Cu, Br, Tl, Pb, Sc and Cd, r²SCAN in VASP came within 0.03 eV.", "limits": "This is one ordered interface at 0 K, with one dopant atom in each cell. It has no steps, dislocations, vacancies, clusters or second phases, which can dominate a real sample, and nothing tests whether so much of the dopant would dissolve.", "interface": "Calculated figures here are r²SCAN's, unless another method is named. The cell is a coherent (0001) superlattice of 23 Å of GaN and 24 Å of In₀.₂₅Ga₀.₇₅N, in the wurtzite structure, at r²SCAN's lattice constant of GaN (a = 3.183 Å). The In₀.₂₅Ga₀.₇₅N is compressed by 2.8% in the plane. The In₀.₂₅Ga₀.₇₅N is an ordered stand-in for the random alloy, in which every N has one In and three Ga neighbours. The two interfaces have opposite polarisation charges, and the doped one, in the cell's middle, has the In₀.₂₅Ga₀.₇₅N on the Ga-polar face. In the clean cell no carriers screen those charges, so an electron's energy changes by +0.24 eV/nm upwards through the GaN and by −0.24 through the In₀.₂₅Ga₀.₇₅N. These fields depend on the layers' thicknesses, and a dopant's carriers can screen them. The atoms and the period were relaxed in r²SCAN from the ideal lattice's sites. No intermixed or stepped interface was tried, and there are no dislocations.", "definitions": "The segregation energy is that of the cell with Sc on the lowest site found at the interface, less that with it on the lowest found in one side's interior, both in place of Ga or In. It is negative where the dopant prefers the interface, which reaches from about 3.8 Å under the boundary to 2.7 Å over it. The boundary is the height at which GaN, below, meets In₀.₂₅Ga₀.₇₅N. The energies in sites count from that lowest site at the interface. Every cell is neutral and has one dopant, so in an interior too the dopants form a sheet. Its carriers can pass to the other side, 1 to 2 nm away, so that reference isn't a bulk crystal's at a set Fermi level. The shift is the rise that the dopant gives to the bands of In₀.₂₅Ga₀.₇₅N against those of GaN, from the electrostatic potential at each side's deep atoms, followed along its slope to the boundary. Only one of the cell's two interfaces is doped. An offset is the edge of In₀.₂₅Ga₀.₇₅N less that of GaN. Sites that replace different atoms are compared at the chemical potentials that the crystals GaN and InGa₃N₄ set. It wasn't tried in place of N or as an interstitial, where it may lie lower.", "warnings": ["Some of these results are doubtful; see the notes after them."], "dopant_density_in_1e14_per_cm2": 2.85, "segregation_energy_eV": {"from the interior of GaN": {"r2SCAN": -0.11, "HSE06": -0.09}, "from the interior of In₀.₂₅Ga₀.₇₅N": {"r2SCAN": -0.03, "HSE06": -0.02}}, "band_offset_shift_eV": {"r2SCAN": 0.13, "HSE06": 0.13}, "lowest_site_at_the_interface": {"relaxed_in": "r2SCAN", "place": "the second atomic layer of In₀.₂₅Ga₀.₇₅N", "sort": "in place of In", "height_over_the_boundary_A": 1.7, "neighbours": "4 N at 2.04 to 2.10 Å", "replaces_atom": 79}, "partition_energy_eV": {"inside In₀.₂₅Ga₀.₇₅N less inside GaN": {"r2SCAN": -0.08, "HSE06": -0.07}}, "band_offsets_eV": {"r2SCAN": {"clean": {"valence": 0.21, "conduction": -0.57}, "doped": {"valence": 0.34, "conduction": -0.44}}, "HSE06": {"clean": {"valence": 0.21, "conduction": -0.6}, "doped": {"valence": 0.34, "conduction": -0.47}}}, "at_a_lower_density_in_r2SCAN": {"dopant_density_in_1e14_per_cm2": 0.95, "segregation_energy_eV": {"from the interior of GaN": -0.01, "from the interior of In₀.₂₅Ga₀.₇₅N": -0.03}, "band_offset_shift_eV": 0.03, "neighbours_at_the_interface": "4 N at 2.03 to 2.10 Å"}, "sites": [{"relaxed_in": "r2SCAN", "place": "the interior of GaN", "sort": "in place of Ga", "height_over_the_boundary_A": -11.3, "neighbours": "4 N at 2.04 to 2.07 Å", "replaces_atom": 37, "counts_as_the_interface": false, "energy_eV": {"r2SCAN": 0.11, "HSE06": 0.09}}, {"relaxed_in": "r2SCAN", "place": "the fifth atomic layer of GaN", "sort": "in place of Ga", "height_over_the_boundary_A": -6.1, "neighbours": "4 N at 2.04 to 2.07 Å", "replaces_atom": 53, "counts_as_the_interface": false, "energy_eV": {"r2SCAN": 0.1}}, {"relaxed_in": "r2SCAN", "place": "the third atomic layer of GaN", "sort": "in place of Ga", "height_over_the_boundary_A": -3.5, "neighbours": "4 N at 2.04 to 2.07 Å", "replaces_atom": 63, "counts_as_the_interface": true, "energy_eV": {"r2SCAN": 0.08}, "band_offset_shift_eV": {"r2SCAN": -0.03}}, {"relaxed_in": "r2SCAN", "place": "the first atomic layer of GaN", "sort": "in place of Ga", "height_over_the_boundary_A": -0.9, "neighbours": "4 N at 2.04 to 2.10 Å", "replaces_atom": 71, "counts_as_the_interface": true, "energy_eV": {"r2SCAN": 0.01, "HSE06": -0.01}, "band_offset_shift_eV": {"r2SCAN": -0.02, "HSE06": -0.03}}, {"relaxed_in": "r2SCAN", "place": "the second atomic layer of In₀.₂₅Ga₀.₇₅N", "sort": "in place of Ga", "height_over_the_boundary_A": 1.7, "neighbours": "4 N at 2.01 to 2.08 Å", "replaces_atom": 77, "counts_as_the_interface": true, "energy_eV": {"r2SCAN": 0.1}, "band_offset_shift_eV": {"r2SCAN": -0.05}}, {"relaxed_in": "r2SCAN", "place": "the second atomic layer of In₀.₂₅Ga₀.₇₅N", "sort": "in place of In", "height_over_the_boundary_A": 1.7, "neighbours": "4 N at 2.04 to 2.10 Å", "replaces_atom": 79, "counts_as_the_interface": true, "energy_eV": {"r2SCAN": 0.0, "HSE06": 0.0}, "band_offset_shift_eV": {"r2SCAN": 0.13, "HSE06": 0.13}}, {"relaxed_in": "r2SCAN", "place": "the interior of In₀.₂₅Ga₀.₇₅N", "sort": "in place of In", "height_over_the_boundary_A": 12.5, "neighbours": "4 N at 2.05 to 2.12 Å", "replaces_atom": 111, "counts_as_the_interface": false, "energy_eV": {"r2SCAN": 0.03, "HSE06": 0.02}}, {"relaxed_in": "r2SCAN", "place": "the interior of In₀.₂₅Ga₀.₇₅N", "sort": "in place of Ga", "height_over_the_boundary_A": 12.5, "neighbours": "4 N at 2.02 to 2.07 Å", "replaces_atom": 109, "counts_as_the_interface": false, "energy_eV": {"r2SCAN": 0.12}}], "change_in_an_electrons_potential_energy": {"about": "In r²SCAN, with the dopant on that lowest site: the median over the other atoms in slices of 4 Å, against the deep atoms of GaN.", "height_over_the_boundary_A": [-22, -18, -14, -10, -6, -2, 2, 6, 10, 14, 18, 22], "eV": [0.03, 0.02, 0.01, 0.0, -0.02, -0.02, 0.08, 0.07, 0.07, 0.06, 0.05, 0.04]}, "structures": {"about": "Cartesian positions in Å, both relaxed in r²SCAN. The doped one has the lowest site at the interface, and began from PET-MAD's relaxed structure. Atoms count from 1.", "cell": [[6.3656, 0.0, 0.0], [-3.1828, 5.5127, 0.0], [0.0, 0.0, 47.6252]], "boundary_z": 23.07, "clean": ["N 0.000 1.827 0.677", "N -1.602 4.600 0.676", "N 3.183 1.838 0.812", "N 1.601 4.600 0.677", "Ga 1.579 0.912 1.369", "Ga 4.786 0.912 1.369", "Ga 0.000 3.675 1.312", "Ga 3.182 3.690 1.369", "N 1.584 0.915 3.312", "N 4.781 0.915 3.312", "N 0.000 3.676 3.276", "N 3.182 3.684 3.312", "Ga 0.000 1.843 3.950", "Ga -1.588 4.592 3.950", "Ga 3.183 1.838 3.939", "Ga 1.587 4.592 3.950", "N 0.000 1.841 5.897", "N -1.589 4.593 5.897", "N 3.182 1.838 5.890", "N 1.588 4.593 5.897", "Ga 1.592 0.920 6.538", "Ga 4.773 0.920 6.538", "Ga -0.001 3.676 6.546", "Ga 3.182 3.675 6.538", "N 1.591 0.919 8.487", "N 4.774 0.919 8.487", "N -0.001 3.676 8.492", "N 3.182 3.676 8.487", "Ga 0.000 1.838 9.133", "Ga -1.593 4.595 9.133", "Ga 3.182 1.838 9.132", "Ga 1.591 4.595 9.133", "N -0.001 1.838 11.081", "N -1.592 4.595 11.081", "N 3.182 1.838 11.080", "N 1.591 4.595 11.081", "Ga 1.591 0.919 11.726", "Ga 4.773 0.919 11.726", "Ga -0.001 3.676 11.726", "Ga 3.182 3.675 11.726", "N 1.591 0.919 13.674", "N 4.773 0.919 13.674", "N -0.001 3.676 13.675", "N 3.182 3.675 13.674", "Ga -0.001 1.837 14.319", "Ga -1.593 4.595 14.319", "Ga 3.182 1.838 14.320", "Ga 1.591 4.595 14.319", "N -0.002 1.837 16.267", "N -1.594 4.595 16.267", "N 3.181 1.838 16.268", "N 1.591 4.595 16.267", "Ga 1.590 0.919 16.914", "Ga 4.772 0.919 16.914", "Ga -0.002 3.676 16.907", "Ga 3.181 3.675 16.914", "N 1.590 0.919 18.863", "N 4.772 0.919 18.864", "N -0.002 3.675 18.853", "N 3.181 3.675 18.863", "Ga -0.002 1.843 19.503", "Ga -1.589 4.592 19.503", "Ga 3.181 1.838 19.513", "Ga 1.585 4.592 19.504", "N -0.002 1.847 21.450", "N -1.586 4.589 21.450", "N 3.181 1.838 21.468", "N 1.581 4.589 21.450", "Ga 1.579 0.913 22.090", "Ga 4.782 0.913 22.090", "Ga -0.002 3.675 22.125", "Ga 3.181 3.687 22.090", "N 1.507 0.871 24.020", "N 4.854 0.871 24.020", "N -0.002 3.675 24.101", "N 3.180 3.769 24.020", "Ga -0.002 1.816 24.722", "Ga -1.612 4.604 24.722", "In 3.181 1.837 24.815", "Ga 1.608 4.604 24.722", "N -0.002 1.739 26.676", "N -1.678 4.642 26.676", "N 3.181 1.837 26.949", "N 1.674 4.642 26.676", "Ga 1.552 0.896 27.436", "Ga 4.810 0.896 27.436", "In -0.002 3.674 27.480", "Ga 3.181 3.719 27.436", "N 1.494 0.863 29.384", "N 4.869 0.863 29.384", "N -0.001 3.674 29.625", "N 3.182 3.785 29.384", "Ga -0.001 1.798 30.142", "Ga -1.627 4.613 30.142", "In 3.182 1.837 30.155", "Ga 1.625 4.613 30.143", "N -0.001 1.730 32.087", "N -1.685 4.647 32.087", "N 3.182 1.837 32.310", "N 1.684 4.647 32.087", "Ga 1.559 0.900 32.838", "Ga 4.805 0.900 32.838", "In -0.001 3.675 32.864", "Ga 3.182 3.711 32.838", "N 1.499 0.866 34.784", "N 4.866 0.866 34.784", "N 0.000 3.675 35.015", "N 3.182 3.782 34.784", "Ga 0.000 1.800 35.537", "Ga -1.625 4.613 35.536", "In 3.183 1.838 35.562", "Ga 1.624 4.613 35.536", "N 0.000 1.731 37.482", "N -1.685 4.648 37.482", "N 3.183 1.838 37.712", "N 1.684 4.648 37.482", "Ga 1.559 0.901 38.235", "Ga 4.806 0.901 38.235", "In 0.000 3.676 38.259", "Ga 3.182 3.713 38.235", "N 1.500 0.867 40.180", "N 4.865 0.867 40.180", "N 0.000 3.676 40.410", "N 3.183 3.781 40.180", "Ga 0.000 1.800 40.930", "Ga -1.625 4.614 40.930", "In 3.183 1.839 40.966", "Ga 1.625 4.614 40.930", "N 0.000 1.730 42.874", "N -1.685 4.649 42.874", "N 3.183 1.838 43.121", "N 1.685 4.649 42.874", "Ga 1.553 0.898 43.634", "Ga 4.812 0.898 43.634", "In 0.000 3.676 43.645", "Ga 3.183 3.720 43.634", "N 1.487 0.859 45.581", "N 4.878 0.859 45.581", "N 0.000 3.676 45.788", "N 3.183 3.797 45.581", "Ga 0.000 1.813 46.339", "Ga -1.613 4.607 46.339", "In 3.183 1.838 46.310", "Ga 1.613 4.607 46.339"], "doped": ["N 0.000 1.825 0.684", "N -1.602 4.599 0.684", "N 3.183 1.837 0.820", "N 1.601 4.599 0.684", "Ga 1.579 0.911 1.377", "Ga 4.786 0.911 1.377", "Ga 0.000 3.674 1.319", "Ga 3.183 3.688 1.377", "N 1.585 0.915 3.321", "N 4.781 0.915 3.321", "N 0.000 3.675 3.285", "N 3.183 3.683 3.321", "Ga 0.000 1.842 3.960", "Ga -1.587 4.591 3.960", "Ga 3.183 1.837 3.948", "Ga 1.587 4.591 3.960", "N 0.001 1.841 5.907", "N -1.588 4.593 5.907", "N 3.183 1.838 5.901", "N 1.590 4.593 5.907", "Ga 1.593 0.920 6.549", "Ga 4.774 0.920 6.549", "Ga 0.001 3.676 6.557", "Ga 3.184 3.674 6.549", "N 1.593 0.920 8.499", "N 4.775 0.920 8.499", "N 0.001 3.676 8.504", "N 3.184 3.676 8.499", "Ga 0.001 1.838 9.145", "Ga -1.591 4.595 9.145", "Ga 3.184 1.838 9.145", "Ga 1.593 4.595 9.145", "N 0.002 1.839 11.094", "N -1.590 4.595 11.094", "N 3.185 1.839 11.094", "N 1.594 4.595 11.094", "Ga 1.594 0.920 11.739", "Ga 4.776 0.920 11.739", "Ga 0.002 3.677 11.739", "Ga 3.185 3.676 11.739", "N 1.594 0.921 13.688", "N 4.777 0.920 13.688", "N 0.003 3.677 13.688", "N 3.186 3.676 13.688", "Ga 0.003 1.839 14.333", "Ga -1.589 4.596 14.333", "Ga 3.186 1.839 14.334", "Ga 1.595 4.596 14.333", "N 0.003 1.838 16.282", "N -1.589 4.596 16.282", "N 3.186 1.839 16.283", "N 1.595 4.596 16.282", "Ga 1.595 0.920 16.929", "Ga 4.777 0.920 16.929", "Ga 0.003 3.676 16.923", "Ga 3.186 3.676 16.929", "N 1.595 0.920 18.879", "N 4.777 0.920 18.879", "N 0.003 3.676 18.870", "N 3.186 3.675 18.879", "Ga 0.003 1.842 19.519", "Ga -1.585 4.593 19.519", "Ga 3.186 1.838 19.529", "Ga 1.591 4.593 19.519", "N 0.003 1.845 21.466", "N -1.582 4.589 21.466", "N 3.185 1.837 21.484", "N 1.587 4.590 21.467", "Ga 1.583 0.912 22.109", "Ga 4.788 0.912 22.108", "Ga 0.003 3.675 22.136", "Ga 3.186 3.688 22.109", "N 1.544 0.889 24.043", "N 4.828 0.890 24.042", "N 0.003 3.675 24.108", "N 3.185 3.733 24.043", "Ga 0.004 1.815 24.729", "Ga -1.608 4.605 24.728", "Sc 3.186 1.837 24.796", "Ga 1.614 4.606 24.728", "N 0.002 1.739 26.678", "N -1.674 4.642 26.678", "N 3.184 1.838 26.897", "N 1.677 4.643 26.678", "Ga 1.565 0.902 27.427", "Ga 4.804 0.902 27.427", "In 0.002 3.675 27.480", "Ga 3.184 3.708 27.427", "N 1.498 0.864 29.377", "N 4.870 0.863 29.377", "N 0.001 3.674 29.623", "N 3.184 3.783 29.377", "Ga 0.001 1.796 30.135", "Ga -1.626 4.614 30.135", "In 3.184 1.837 30.151", "Ga 1.628 4.613 30.135", "N 0.001 1.728 32.081", "N -1.684 4.647 32.081", "N 3.183 1.836 32.306", "N 1.685 4.647 32.081", "Ga 1.560 0.899 32.833", "Ga 4.807 0.899 32.833", "In 0.000 3.674 32.857", "Ga 3.183 3.711 32.833", "N 1.499 0.864 34.780", "N 4.867 0.864 34.780", "N 0.000 3.674 35.010", "N 3.183 3.780 34.780", "Ga 0.000 1.798 35.533", "Ga -1.624 4.611 35.533", "In 3.183 1.836 35.559", "Ga 1.624 4.611 35.533", "N 0.000 1.728 37.480", "N -1.684 4.646 37.480", "N 3.183 1.835 37.710", "N 1.684 4.645 37.480", "Ga 1.560 0.898 38.233", "Ga 4.806 0.898 38.233", "In 0.000 3.673 38.258", "Ga 3.183 3.710 38.233", "N 1.500 0.864 40.180", "N 4.865 0.863 40.180", "N 0.000 3.673 40.411", "N 3.183 3.778 40.180", "Ga 0.000 1.797 40.931", "Ga -1.625 4.611 40.932", "In 3.183 1.835 40.967", "Ga 1.625 4.611 40.932", "N 0.000 1.727 42.877", "N -1.686 4.646 42.877", "N 3.182 1.835 43.123", "N 1.685 4.646 42.877", "Ga 1.553 0.895 43.638", "Ga 4.812 0.894 43.638", "In 0.000 3.673 43.649", "Ga 3.182 3.717 43.638", "N 1.487 0.857 45.586", "N 4.878 0.857 45.586", "N 0.000 3.673 45.793", "N 3.182 3.794 45.586", "Ga 0.000 1.811 46.345", "Ga -1.614 4.605 46.345", "In 3.182 1.836 46.316", "Ga 1.613 4.605 46.345"]}, "notes_on_the_results": {"warnings": ["In r²SCAN a site in the first atomic layer of GaN is only 0.01 eV over the interface's lowest and gives a shift of −0.02 eV, so the shift hangs on which is taken.", "In r²SCAN a site in the third atomic layer of GaN is only 0.08 eV over the interface's lowest and gives a shift of −0.03 eV, so the shift hangs on which is taken.", "In r²SCAN a site in the second atomic layer of In₀.₂₅Ga₀.₇₅N is only 0.10 eV over the interface's lowest and gives a shift of −0.05 eV, so the shift hangs on which is taken.", "The clean cell has a built-in field, so its band edges are followed to the boundary, and in r²SCAN its offsets change by 0.05 eV for each Å by which that is placed differently."]}, "run_times": ["r²SCAN relaxation in our DFT code, 22 runs (144 atoms): 91 to 461 s each on 16 vCPUs (AMD EPYC, Intel Xeon).", "search of the dopant's sites with the learned potential PET-MAD (144 atoms): 197 s on 16 vCPUs (AMD EPYC).", "r²SCAN single point in our DFT code, 13 runs (4 to 144 atoms): 7 to 634 s each on 16 vCPUs (AMD EPYC).", "r²SCAN single point in our DFT code, 8 runs (144 atoms): 237 to 325 s each on 32 vCPUs (AMD EPYC).", "HSE06 single point in our DFT code, 10 runs (144 atoms): 93 to 178 s each on 32 vCPUs (AMD EPYC).", "HSE06 single point in our DFT code, 2 runs (4 to 16 atoms): 9 to 26 s each on 16 vCPUs (AMD EPYC).", "r²SCAN relaxation in our DFT code, 4 runs (432 atoms): 257 to 685 s each on 32 vCPUs (AMD EPYC).", "r²SCAN single point in our DFT code, 4 runs (432 atoms): 497 to 626 s each on 60 vCPUs (AMD EPYC, Intel Xeon).", "r²SCAN band edges of a bulk crystal in our DFT code, 4 runs (4 to 16 atoms): 6 to 20 s each on 16 vCPUs (AMD EPYC).", "HSE06 band edges of a bulk crystal in our DFT code, 2 runs (4 to 16 atoms): 10 to 43 s each on 16 vCPUs (AMD EPYC)."]}